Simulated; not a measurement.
{"formula": "Sr3Ag4In2", "space_group": "C2/m", "property": "electric field gradients and quadrupole couplings", "method": {"name": "r²SCAN", "program": "dft", "known_error": "In our tests on 74 crystals, 83 quadrupole couplings of various elements lay typically 10% from the measured ones, and within 25% four times in five, though small ones can be far off."}, "notes": ["The gradients are for atoms at rest. Vzz is the tensor's principal value of largest size. A coupling is the size of eQVzz/h, for the isotope's tabulated quadrupole moment Q (Stone, IAEA, INDC(NDS)-0833, 2021). A site's number counts its element's sites in the structure's order.", "Spin–orbit coupling is left out, which can move the gradients at and beside In. In our tests it moved some heavy elements' by next to nothing, and Bi's in Bi₂Se₃ by over half."], "caution": "Some of these results are doubtful; see the notes after them.", "values": {"sites": {"Sr1": {"Vzz_1e21_V_per_m2": -2.17, "asymmetry": 0.64, "isotope": "87Sr", "quadrupole_coupling_size_MHz": 16.0, "highest_NQR_line_MHz": 2.57}, "Sr2": {"Vzz_1e21_V_per_m2": -1.45, "asymmetry": 0.91, "isotope": "87Sr", "quadrupole_coupling_size_MHz": 10.7, "highest_NQR_line_MHz": 1.66}, "Ag1": {"Vzz_1e21_V_per_m2": -6.06, "asymmetry": 0.4}, "Ag2": {"Vzz_1e21_V_per_m2": 11.8, "asymmetry": 0.33}, "In": {"Vzz_1e21_V_per_m2": 10.6, "asymmetry": 0.57, "Vzz_axis": "at 88° to its shortest bond (to Ag)", "isotope": "115In", "quadrupole_coupling_size_MHz": 198, "highest_NQR_line_MHz": 32.1}}}, "structure": {"cell": {"a": 11.729, "b": 4.879, "c": 9.36, "beta": 112.02}, "sites": [["Sr", "2a", 0, 0, 0], ["Sr", "4i", 0.3619, 0, 0.3066], ["Ag", "4i", 0.0914, 0, 0.4242], ["Ag", "4i", 0.2727, 0, 0.9337], ["In", "4i", 0.3399, 0, 0.671]], "relaxed_in": "r²SCAN", "starting_structure": "a calculated one from the Alexandria database"}, "ground_state": {"method": "r²SCAN", "program": "dft", "energy_above_hull_meV_per_atom": 48, "magnetic_order": "none"}, "notes_on_the_results": {"notes": ["By Löwdin's projections, In's p orbital along the axis of Vzz holds 0.75 electrons, and the two across it 0.88 each on average. These counts move charge from anions to cations, so they compare only between sites with like neighbours, and to about 0.03 electron. In our tests an imbalance of under 0.2 electron followed the gradient poorly.", "At Sr1, Sr2, Ag1 and Ag2, a coarser mesh of k-points may change the gradient by up to a quarter, or by 0.04 × 10²¹ V/m² where it is small.", "Where the asymmetry is near 1, Vzz's sign and axis say little."]}, "run_times": {"this_property": ["r²SCAN single point with electric field gradients, 2 runs (9 atoms): 18 s (810 k-points) and 38 s (1,728 k-points) on 16 vCPUs (AMD EPYC).", "r²SCAN single point (9 atoms, 400 k-points): 17 s on 16 vCPUs (AMD EPYC).", "Together these used 19 vCPU-minutes."]}}